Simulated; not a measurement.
{"formula": "Ti3SBr6Cl", "space_group": "P3m1", "property": "magnetic ground state among collinear orders", "method": {"name": "r²SCAN+U+rVV10 (U = 1.4 eV on Ti)", "program": "dft", "known_error": "On oxides and halides with a U in our tests, it told rightly whether a magnet has a net moment or is an antiferromagnet in 158 of 184, missed measured ordered moments by 0.3 μB on average, and gave an order to 10 of 11 that really have none. Its competing phases and elements may have used any of our builds. Put on one zero, their energies agreed within 0.13 meV per atom in nine of ten, but about one magnetic run in fifty ended in another state."}, "notes": ["The moments are spins alone, and a site's is that within a sphere whose radius is about 0.4 of its atom's shortest bond.", "In our tests on five chlorides and bromides, the gap in r²SCAN with a U was up to 1.5 eV too narrow.", "A U can give moments to a compound with one d electron that really has none, as it does the metal SrVO₃, and VO₂, whose ions really pair."], "caution": "Some of these results are doubtful; see the notes after them.", "structure": {"cell": {"a": 7.359, "c": 6.105}, "sites": [["Ti", "3d", 0.1601, 0.8399, 0], ["S", "1a", 0, 0, 0.2105], ["Br", "3d", 0.4974, 0.5026, 0.237], ["Br", "3d", 0.8358, 0.1642, 0.7439], ["Cl", "1b", "1/3", "2/3", 0.7774]], "relaxed_in": "r²SCAN+U+rVV10 (U = 1.4 eV on Ti)", "starting_structure": "a calculated one, made by putting other elements into a structure from the Materials Project or the Crystallography Open Database and relaxing it with the learned potential PET-OMat"}, "values": {"magnetic_order": "antiferromagnetic", "kind_of_order_is_decided_in_this_method": true, "net_moment_μB_per_formula_unit": 0.0, "site_moments_μB": {"Ti": [0.81, -0.81]}, "list_of_orders": [{"order": "the ground state's order (spins opposed in 2/3 of the Ti–Ti pairs at 3.49 Å, none at 3.85 Å, all at 6.10 Å and 2/3 at 6.36 Å)", "energy_meV_per_magnetic_atom": -21}, {"order": "spins opposed in 2/3 of the Ti–Ti pairs at 3.49 Å, 2/3 at 3.85 Å, all at 6.10 Å and 1/3 at 6.36 Å", "energy_meV_per_magnetic_atom": -19.6}, {"order": "spins opposed in 2/3 of the Ti–Ti pairs at 3.49 Å, 2/3 at 3.85 Å, all at 6.10 Å and 2/3 at 6.36 Å", "energy_meV_per_magnetic_atom": -19.1}, {"order": "spins opposed in 2/3 of the Ti–Ti pairs at 3.49 Å, 2/3 at 3.85 Å, none at 6.10 Å and 2/3 at 6.36 Å", "energy_meV_per_magnetic_atom": -19.0}, {"order": "parallel spins", "energy_meV_per_magnetic_atom": 0}]}, "ground_state": {"method": "r²SCAN+U+rVV10", "program": "dft", "energy_above_hull_meV_per_atom": 18}, "notes_on_the_results": {"notes": ["By their coarse meshes of k-points, the list's energies can be several meV off.", "Spins are opposed in 2/3 of the Ti–Ti pairs at 3.53 Å and in none at 3.83 Å. The spins form (011) layers 2.1 to 2.3 Å apart, two up and two down.", "This is the lowest state found from 15 collinear starts. The list's distances and energies, per Ti, are from rougher runs with fewer k-points, on the structure relaxed from parallel spins. With the two compared states relaxed and with the full k-points, this state lies 30 meV per Ti below parallel spins. The list leaves out further states, from −1.5 up.", "In its magnetic order, a distortion shifts atoms by up to 0.01 Å, which is averaged out in the structure that is given.", "The electrons with a U may settle in several states, and this is the lowest that a search found in this cell."]}}